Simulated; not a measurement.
{"property": "core-level binding energies and their shifts (XPS)", "surface": "bare Pd(111)", "species": "MoO2Cl2 (dichlorodioxomolybdenum), adsorbed whole. Its Mo is bonded to 1 Pd of the surface; 2 of its O are each bonded to 1 Pd of the surface; 1 of its Cl is bonded to 3 Pd of the surface.", "structure_from": "r²SCAN+rVV10 in our DFT code relaxed it, after a search with a learned potential. It's the lowest structure found in which the adsorbate stays whole, but the search also met a lower product of a reaction. In that functional it lies at -1.73 eV from the clean slab and the free adsorbate.", "series": ["Core levels after adsorption of compounds of Mo on bare Pd(111), changing the ligands", "Core levels after adsorption of MoO2Cl2 on the close-packed faces of bare metals, changing the metal"], "slab": "The slab was cut from the bulk crystal, with 4 atomic layers. The lowest 2 are held at the bulk's places. Here its cell has 64 Pd, Mo, 2 O and 2 Cl in all, on 1.05 nm², which makes 0.95 of the added species per nm².", "definition": "A binding energy is the energy that takes one electron out of that atom's core shell, with the other electrons relaxed and the nuclei held, as in the main line of an X-ray photoelectron spectrum (XPS). It counts from the Fermi level. For a shift from a gas, the clean face's work function is added. A shift is this line less the other, so that a positive one is a higher binding energy. Its initial-state part is the change in the depth of the shell's Kohn–Sham level without a hole, and its final-state part is the rest, which is negative where the hole is better screened. Satellites, multiplets and vibrations are left out.", "method": "Plane-wave PAW DFT in VASP 6.6.1, in r²SCAN, RPBE and PBEsol, all on that one structure, with a cutoff of 450 eV, real-space projectors, Gaussian smearing of 0.15 eV, a shifted 3×3 mesh, and the Coulomb kernel cut off across the vacuum. The PAW files are Pd, Mo_sv, O and Cl_GW. Each energy is the difference of two self-consistent total energies, with and without the hole (ΔSCF). The hole is spherical and has no spin, and the rest of the core is frozen. The runs have no spin. The electron goes to the Fermi level. Our own classical correction, for a charge and its mirror image with the calculated dipole, takes out the repulsion of the hole's periodic images. Charges are Bader's, from critic2, and count the hole's own. They're only a rough guide to a shift, since a hole makes its atom's basin swell, and the border between two atoms of one element moves easily. So a species' gain of Bader electrons overstates what the hole draws from the slab, most of all where its atom is bonded to the surface. A bond here is a distance within about 0.4 Å of the sum of two covalent radii.", "scale": "The calculation gives only differences, so each functional is made to match one measured line of each element, which no shift depends on: Mo 3d5/2 at 227.9 eV from the Fermi level in molybdenum (as given by the X-Ray Data Booklet); Cl 2p3/2 at 207.39 eV in HCl gas (as given by Beach, 1985); O 1s at 539.9 eV in H2O gas (as given by Ozaki et al., 2016); Pd 3d5/2 at 335.08 eV from the Fermi level in palladium (as given by NIST Technical Note 1289).", "known_errors": "Our lab check was on faces of metals, clean and with atoms or small molecules. r²SCAN missed 19 measured shifts of the substrate's own top atoms by 0.07 eV on average, or 20% of their mean size (RPBE by 0.06 eV and PBEsol by 0.06 eV), and by 0.1 at most, and had the right sign in 15 of the 15 of 0.2 eV or more. It missed 34 binding energies by 0.20 eV on average, or 0.05% (RPBE by 0.26 eV and PBEsol by 0.27 eV), and by 0.7 at most. In a change of those from one species or surface to another it missed by 0.29 eV, or 23% of the changes' mean size. That met our own marks. It had no case like this one, with such a species on this sort of substrate, so these values' errors may be larger. A transition metal's own line in a compound is less sure: r²SCAN missed 6 measured shifts of Ti, Cr, Fe and Co between gases by 0.45 eV on average, or 18% (HSE06 by 0.30 eV). The scale of Mo is set in a metallic crystal, and carries over to other materials less well. On such scales r²SCAN's binding energies of gases were off from measurements by -0.1 to +0.1 eV for Sn, -1.2 to -0.3 eV for Ti, -1.1 to -0.3 eV for Cr, +0.3 to +0.4 eV for Fe and +0.2 to +0.9 eV for Co (at most 0.3%), and no other element was tested. A distance between such a line and another element's has that error too, and shifts between like compounds should be surer. On the molecules by which we chose the PAW files, r²SCAN's shifts differed on average from those of all-electron PySCF, whose whole core relaxes, by 0.17 eV for Mo (3%; 4 molecules; 0.04 eV in the final-state part alone), 0.09 eV for Cl (3%; 7 molecules; 0.03 eV in the final-state part alone), 0.03 eV for O (2%; 8 molecules; 0.05 eV in the final-state part alone) and 0.12 eV for Pd (in a shift of only 0.0; 2 molecules; 0.01 eV in the final-state part alone). In tests on Al, Cu or Ru, a line moved by 0.02 eV on average and 0.07 at most with the holes twice as far apart, at the same coverage (6 holes, in PBEsol); by 0.01 eV on average and 0.02 at most with a finer k-mesh (6 holes, in PBEsol); by 0.04 eV on average and 0.14 at most with a cutoff of 600 eV and exact projectors (6 holes, in r²SCAN). At the top of a tall species the holes' distance moved one by 0.11 eV. No thicker slab of a metal was tested. No shift of a surface species from a free molecule was checked against measurements, and such a one also has the error of the face's vacuum level. The lines are for this coverage, and include the field of the species in the other cells. In three PBEsol tests outside metals, a quarter of the coverage moved a line by 0.14 to 0.37 eV, or 14 to 27% of the species' change to the vacuum level. A line also depends on its structure: bonds 0.02 Å shorter moved one molecule's Hf 4f by 0.22 eV.", "substrate": {"about": "Its own lines are of a hole in a supercell of 64 atoms of the bulk crystal, at the slab's calculated lattice. The scales' crystals have lattices of their own, so even a pure metal's line can differ a little from the one that sets its scale.", "binding_energy_eV": {"Pd 3d5/2": {"r²SCAN": 335.09, "RPBE": 335.09, "PBEsol": 335.09}}, "clean_face's_work_function_eV": {"r²SCAN": 5.28, "RPBE": 5.08, "PBEsol": 5.4}, "work_function_with_the_species_in_r²SCAN_eV": 5.74}, "lines": [{"line": "Mo 3d5/2", "atom": "Mo1", "which_is": "Mo in MoO2Cl2, bonded to 2 O and 2 Cl, and to Pd of the surface", "atoms_like_it_with_itself": 1, "bond_lengths_ang": {"O": [1.73, 1.73], "Cl": [2.28, 2.61], "surface Pd": [2.58]}, "height_over_the_clean_face's_outermost_heavy_atom_ang": 2.3, "binding_energy_eV": {"r²SCAN": 229.74, "RPBE": 229.56, "PBEsol": 229.52}, "shifts": [{"from": "free MoO2Cl2's Mo bonded to 2 O and 2 Cl", "eV": {"r²SCAN": -4.59, "RPBE": -4.52, "PBEsol": -4.22}, "initial-state_part_in_r²SCAN_eV": -0.7, "final-state_part_in_r²SCAN_eV": -3.89}], "in_r²SCAN": {"bader_charge_without_and_with_the_hole_e": [2.19, 1.74], "species'_gain_of_bader_electrons_with_the_hole": 1.09, "correction_for_the_hole's_images_already_included_eV": 0.0}}, {"line": "Cl 2p3/2", "atom": "Cl2", "which_is": "Cl in MoO2Cl2, bonded to Mo, and to 3 Pd of the surface", "atoms_like_it_with_itself": 1, "bond_lengths_ang": {"Mo": [2.61], "surface Pd": [2.6, 2.62, 2.62]}, "height_over_the_clean_face's_outermost_heavy_atom_ang": 2.1, "binding_energy_eV": {"r²SCAN": 198.21, "RPBE": 198.26, "PBEsol": 198.3}, "shifts": [{"from": "free MoO2Cl2's Cl bonded to Mo", "eV": {"r²SCAN": -3.06, "RPBE": -3.09, "PBEsol": -2.87}, "initial-state_part_in_r²SCAN_eV": 0.1, "final-state_part_in_r²SCAN_eV": -3.16}], "in_r²SCAN": {"bader_charge_without_and_with_the_hole_e": [-0.49, -0.03], "species'_gain_of_bader_electrons_with_the_hole": 0.64, "correction_for_the_hole's_images_already_included_eV": -0.01}}, {"line": "O 1s", "atom": "O3", "which_is": "O in MoO2Cl2, bonded to Mo, and to Pd of the surface", "atoms_like_it_with_itself": 2, "bond_lengths_ang": {"Mo": [1.73], "surface Pd": [2.18]}, "height_over_the_clean_face's_outermost_heavy_atom_ang": 2.2, "binding_energy_eV": {"r²SCAN": 530.02, "RPBE": 530.03, "PBEsol": 530.18}, "shifts": [{"from": "free MoO2Cl2's O bonded to Mo", "eV": {"r²SCAN": -3.1, "RPBE": -3.14, "PBEsol": -2.88}, "initial-state_part_in_r²SCAN_eV": -0.16, "final-state_part_in_r²SCAN_eV": -2.94}], "in_r²SCAN": {"bader_charge_without_and_with_the_hole_e": [-0.82, -0.6], "species'_gain_of_bader_electrons_with_the_hole": 0.82, "correction_for_the_hole's_images_already_included_eV": 0.0}}, {"line": "Cl 2p3/2", "atom": "Cl4", "which_is": "Cl in MoO2Cl2, bonded to Mo", "atoms_like_it_with_itself": 1, "bond_lengths_ang": {"Mo": [2.28]}, "height_over_the_clean_face's_outermost_heavy_atom_ang": 4.5, "doubt": "The hole draws much of an electron from the slab, although it lies over 4 Å above the surface. That state may be weak in a spectrum, whose main line would then lie higher.", "binding_energy_eV": {"r²SCAN": 197.86, "RPBE": 197.94, "PBEsol": 197.93}, "shifts": [{"from": "free MoO2Cl2's Cl bonded to Mo", "eV": {"r²SCAN": -3.4, "RPBE": -3.41, "PBEsol": -3.24}, "initial-state_part_in_r²SCAN_eV": -1.04, "final-state_part_in_r²SCAN_eV": -2.36}], "in_r²SCAN": {"bader_charge_without_and_with_the_hole_e": [-0.48, 0.04], "species'_gain_of_bader_electrons_with_the_hole": 0.78, "correction_for_the_hole's_images_already_included_eV": -0.13}}, {"line": "Pd 3d5/2", "atom": "Pd5", "which_is": "surface Pd bonded to 9 Pd, and to Mo and Cl of the species", "atoms_like_it_with_itself": 1, "bond_lengths_ang": {"Pd": "2.70 to 2.80", "species Mo": [2.58], "species Cl": [2.6]}, "height_over_the_clean_face's_outermost_heavy_atom_ang": 0.0, "binding_energy_eV": {"r²SCAN": 335.6, "RPBE": 335.52, "PBEsol": 335.5}, "shifts": [{"from": "the substrate's own line", "eV": {"r²SCAN": 0.52, "RPBE": 0.44, "PBEsol": 0.41}, "initial-state_part_in_r²SCAN_eV": 0.19, "final-state_part_in_r²SCAN_eV": 0.33}], "in_r²SCAN": {"bader_charge_without_and_with_the_hole_e": [-0.11, 0.08], "correction_for_the_hole's_images_already_included_eV": 0.0}}, {"line": "Pd 3d5/2", "atom": "Pd6", "which_is": "surface Pd bonded to 9 Pd, and to O of the species", "atoms_like_it_with_itself": 2, "bond_lengths_ang": {"Pd": "2.70 to 2.86", "species O": [2.18]}, "height_over_the_clean_face's_outermost_heavy_atom_ang": 0.1, "binding_energy_eV": {"r²SCAN": 335.08, "RPBE": 335.06, "PBEsol": 335.05}, "shifts": [{"from": "the substrate's own line", "eV": {"r²SCAN": 0.0, "RPBE": -0.03, "PBEsol": -0.03}, "initial-state_part_in_r²SCAN_eV": -0.09, "final-state_part_in_r²SCAN_eV": 0.09}], "in_r²SCAN": {"bader_charge_without_and_with_the_hole_e": [0.11, 0.27], "correction_for_the_hole's_images_already_included_eV": 0.0}}, {"line": "Pd 3d5/2", "atom": "Pd7", "which_is": "surface Pd bonded to 9 Pd, and to Cl of the species", "atoms_like_it_with_itself": 2, "bond_lengths_ang": {"Pd": "2.71 to 2.84", "species Cl": [2.62]}, "height_over_the_clean_face's_outermost_heavy_atom_ang": 0.0, "binding_energy_eV": {"r²SCAN": 334.88, "RPBE": 334.86, "PBEsol": 334.86}, "shifts": [{"from": "the substrate's own line", "eV": {"r²SCAN": -0.2, "RPBE": -0.22, "PBEsol": -0.23}, "initial-state_part_in_r²SCAN_eV": -0.36, "final-state_part_in_r²SCAN_eV": 0.16}], "in_r²SCAN": {"bader_charge_without_and_with_the_hole_e": [0.05, 0.23], "correction_for_the_hole's_images_already_included_eV": 0.0}}], "agreement_of_the_functionals": {"shifts_whose_sign_they_agree_on": 6, "shifts_whose_sign_they_disagree_on": 0, "other_shifts_within_0.1_eV_of_zero_in_one_or_more": 1, "their_mean_span": "0.17 eV, or 8% of the shifts' mean size"}, "clean_face's_top_atoms'_binding_energies_in_r²SCAN_eV": ["Pd bonded to 9 Pd, 0.0 Å deep: 334.83", "Pd bonded to 12 Pd, 2.2 Å deep: 335.02"], "structure": {"about": "In Å, with z along the outward normal. The atoms with lines are numbered, and the rest of the species and the slab's nearest atoms follow.", "cell_ang": [[11.004, 0.0, 0.0], [-5.502, 9.529, 0.0], [0.0, 0.0, 22.0]], "atoms": ["Mo1 0.00 0.00 0.00", "Cl2 2.25 -1.30 -0.26", "O3 -0.19 1.71 -0.11", "Cl4 0.52 -0.30 2.20", "Pd5 0.91 -0.52 -2.35", "Pd6 -1.89 -0.56 -2.27", "Pd7 3.71 -0.50 -2.29", "O -1.58 -0.69 -0.11", "Pd -0.46 1.92 -2.27", "Pd 2.29 -2.96 -2.29", "Pd -0.46 0.27 -4.54", "Pd -4.59 -0.53 -2.32", "Pd 5.03 0.26 -4.56", "Pd 5.06 1.87 -2.33", "Pd -3.22 -2.93 -2.33", "Pd 0.92 -2.12 -4.58", "Pd 2.30 0.27 -4.58", "Pd 2.32 1.88 -2.35", "Pd 5.05 -2.91 -2.33", "Pd -3.20 0.26 -4.56", "Pd -3.22 1.86 -2.32", "Pd -1.84 -2.11 -4.58", "Pd -0.47 -2.95 -2.35", "Pd 3.67 -2.11 -4.57", "Pd -4.57 -5.27 -2.33"]}, "run_times": ["the ground state of a slab in VASP, in PBEsol and then RPBE and then r²SCAN (69 atoms): 1,508 s on 16 vCPUs (AMD EPYC).", "a core hole of a slab in VASP, in PBEsol and then RPBE and then r²SCAN, 7 runs (69 atoms): 1,452 to 3,482 s each on 16 vCPUs (AMD EPYC, Intel Xeon)."]}